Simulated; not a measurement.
{"formula": "CePS4", "space_group": "I4_1/acd", "property": "electric field gradients and quadrupole couplings", "method": {"name": "r²SCAN", "program": "dft", "known_error": "In our tests on 74 crystals, none a known magnet or with a U, 83 quadrupole couplings lay typically 10% from the measured ones, but small ones can be far off, and in four salts with nearly degenerate d orbitals Fe's Mössbauer splittings were mostly 1.6 to 3 times too large."}, "notes": ["The gradients are for atoms at rest. Vzz is the tensor's principal value of largest size. A coupling is the size of eQVzz/h, for the isotope's tabulated quadrupole moment Q (Stone, IAEA, INDC(NDS)-0833, 2021). A site's number counts its element's sites in the structure's order.", "Spin–orbit coupling is left out, which can move the gradients at and beside Ce. In our tests it moved some heavy elements' by next to nothing, and Bi's in Bi₂Se₃ by over half.", "The gradients are those of the magnetic state, whose order, uneven filling of the orbitals or slight distortion can give a site a gradient or an asymmetry that the structure's symmetry forbids. Where it makes a site's atoms differ, the largest is given. An NQR line leaves out the hyperfine field of that order, which would split it.", "The remaining notes are on the crystal's structure and ground state.", "r²SCAN leaves the 4f electron of trivalent Ce at the Fermi level, which can make an insulator a metal. A partly filled 4f shell has several states in r²SCAN, and a calculation can end in one that is up to 0.1 eV per atom above the lowest.", "r²SCAN can choose the wrong magnetic order, or give one to a crystal that really has none."], "caution": "The crystal's structure or ground state is in some doubt; see the notes after the results.", "structure": {"origin_choice": 2, "cell": {"a": 11.044, "c": 19.434}, "sites": [["Ce", "8a", 0, 0.25, 0.375], ["Ce", "8b", 0, 0.25, 0.125], ["P", "16e", 0.036, 0, 0.25], ["S", "32g", 0.068, 0.0022, 0.8367], ["S", "32g", 0.0945, 0.1143, 0.0021]], "relaxed_in": "r²SCAN", "starting_structure": "a calculated one from the Materials Project"}, "values": {"sites": {"Ce1": {"Vzz_1e21_V_per_m2": null}, "Ce2": {"Vzz_1e21_V_per_m2": null}, "P": {"Vzz_1e21_V_per_m2": 0.18, "asymmetry": 0.73}, "S1": {"Vzz_1e21_V_per_m2": 16.6, "asymmetry": 0.25, "Vzz_axis": "towards a neighbouring P", "isotope": "33S", "quadrupole_coupling_size_MHz": 27.8, "highest_NQR_line_MHz": 14.1}, "S2": {"Vzz_1e21_V_per_m2": 17.2, "asymmetry": 0.09, "Vzz_axis": "at right angles to c (towards a neighbouring P)", "isotope": "33S", "quadrupole_coupling_size_MHz": 28.8, "highest_NQR_line_MHz": 14.4}}}, "ground_state": {"method": "r²SCAN", "program": "dft", "energy_above_hull_meV_per_atom": 0, "magnetic_order": "antiferromagnetic"}, "notes_on_the_results": {"notes": ["In 10²¹ V/m², Vzz comes out as +1.89 (asymmetry 0.01) at Ce1 and +3.86 (asymmetry 0.02) at Ce2. That isn't given as a value, since the f shell may be partly filled, and this calculation can't be relied on for which of its orbitals are filled.", "The remaining notes are on the crystal's structure and ground state.", "Learned potentials relaxed some other structures of this formula and put them higher, and DFT didn't calculate them, so one may still be lower.", "Beside the open 4f shell of trivalent Ce, the gap in r²SCAN usually opens at the 4f levels, and one of this size was typically a third of HSE06's in our tests."]}, "run_times": {"this_property": ["r²SCAN single point with electric field gradients, with its SCF unconverged, 4 runs (96 atoms, 16 k-points, spin-polarised): 19 to 40 min each on 16 vCPUs (AMD EPYC), summing to 1.9 h.", "r²SCAN single point with electric field gradients, 2 runs (96 atoms, 16 k-points, spin-polarised): 50 to 67 min each on 32 vCPUs (AMD EPYC).", "r²SCAN single point, with its SCF unconverged (96 atoms, 16 k-points, spin-polarised): 16 min on 16 vCPUs (AMD EPYC).", "r²SCAN single point (96 atoms, 16 k-points, spin-polarised): 86 min on 32 vCPUs (AMD EPYC).", "Together these used 143 vCPU-hours."]}}